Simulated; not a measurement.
{"formula": "Rb2SeI2Cl4", "space_group": "I4/m", "property": "point defect", "of": {"defect": "I vacancy"}, "method": {"name": "DD-RSH-CAM supercell at one k-point, with the atoms held where r²SCAN+rVV10 left them after a search in PBEsol, and corrected for its size", "program": "VASP 6.6.1, with our DFT code for the band gap and the permittivities, and pydefect 0.10.1 for the correction", "known_error": "Seven anion vacancies' levels were 0.2 eV from measured ones on average."}, "notes": ["Charges from +1 to −1 were calculated, in a supercell of 54 atoms whose images lie 12.6 Å apart. There, at one mean-value k-point, away from Γ, VASP relaxed five defect structures with PBEsol, and then, with r²SCAN+rVV10, the best at each charge that the defect held. A relaxation stops, often at its first step in the second functional, once it is predicted to gain under 4 meV more in the first or 8 meV in the second, and that gain is counted. One that runs out of steps may have up to 50 meV left. The size correction (after Kumagai and Oba) uses a static permittivity of 8.0 to 11.1 by axis.", "The remaining notes are on the crystal's structure and ground state.", "The gap of a halide in r²SCAN+rVV10 is typically 25 to 35% too narrow, by our tests.", "With spin–orbit coupling a gap in r²SCAN+rVV10 is usually too narrow, so it needn't be nearer the real one than the gap without."], "structure": {"cell": {"a": 7.555, "c": 10.117}, "sites": [["Rb", "4d", 0, 0.5, 0.25], ["Se", "2a", 0, 0, 0], ["I", "4e", 0, 0, 0.2762], ["Cl", "8h", 0.2048, 0.2466, 0]], "relaxed_in": "r²SCAN+rVV10", "starting_structure": "a calculated one, made by putting other elements into a structure from the Materials Project or the Crystallography Open Database and relaxing it with the learned potential PET-OMat"}, "values": {"host_band_gap_eV": 2.66}, "ground_state": {"method": "r²SCAN+rVV10", "program": "our DFT code", "energy_above_hull_meV_per_atom": 37, "magnetic_order": "none"}, "notes_on_the_results": {"notes": ["VASP then ran DD-RSH-CAM on three of the defect's structures and on the perfect cell, with the atoms held. Those are the states that were stable in r²SCAN or might become so, and the hybrid hasn't tested any other charge. The valence-band top is the perfect cell's highest level, moved by r²SCAN's step from its k-point to the true top, and the gap of 2.7 eV is DD-RSH-CAM's by our DFT code. These values leave out spin–orbit coupling, which narrows the ground state's gap by 0.18 eV. DD-RSH-CAM's share of exact exchange falls from 100% at short range to 22% at long range, which is the inverse of the crystal's electronic permittivity, and is half way between at 0.4 Å.", "As the Fermi level rises through the gap, the defect's charge goes from +1 to 0, then −1. (+1/0) lies 1.27 eV above the valence-band top and 1.39 eV below the conduction-band bottom. (0/−1) lies 1.97 eV above the valence-band top and 0.69 eV below the conduction-band bottom.", "Counting from the valence-band top, the study from r²SCAN+rVV10's energies, in HSE06's gap of 2.0 eV, has (+1/0) at 0.81 eV; (0/−1) at 1.53 eV. That puts (+1/0) 1.19 eV and (0/−1) 0.48 eV below HSE06's conduction-band bottom.", "At a charge of +1, its nearest Se (at first 2.79 Å away) moves about 0.05 Å outwards. At a charge of 0, with one unpaired electron and 96% of the atoms' spin on one I and one Se, its nearest Se (at first 2.79 Å away) moves about 0.25 Å inwards. At a charge of −1, its nearest Se (at first 2.79 Å away) moves about 0.25 Å inwards."]}, "run_times": {"this_property": ["Our DFT code, r²SCAN DFPT permittivity and Born charges with their ground state (9 atoms, 4×4×4 k-mesh, 6×6×6 k-mesh for the density and further k-points of its own for the field's response): 98 s on 16 vCPUs (Intel Xeon).", "Our DFT code, RPA@r²SCAN dielectric matrix at one q-point with its ground state (9 atoms, 2 k-points, 1,205 empty bands, 150 eV screening cutoff): 36 s on 16 vCPUs (Intel Xeon).", "Our DFT code, DD-RSH-CAM single point (9 atoms, 3×3×3 k-mesh): 33 s on 16 vCPUs (Intel Xeon).", "Our DFT code, DD-RSH-CAM's screened stand-in single point with band energies (9 atoms, 3×3×3 k-mesh, bands at 4 k-points): 56 s on 16 vCPUs (Intel Xeon).", "Our DFT code, r²SCAN single point, 2 runs (9 atoms): 6 s (3×3×3 k-mesh) and 9 s (5×5×5 k-mesh) on 4 vCPUs (Intel Xeon).", "Our DFT code, r²SCAN single point with band energies, 3 runs (9 atoms): from 11 s (3×3×3 k-mesh, bands at 46 k-points) to 15 s (4×4×4 k-mesh, bands at 4 k-points) on 4 vCPUs (Intel Xeon), summing to 37 s.", "Our DFT code, HSE06 single point with band energies (9 atoms, 3×3×3 k-mesh, bands at 4 k-points): 43 s on 16 vCPUs (Intel Xeon).", "Our DFT code, r²SCAN DFPT Γ-point phonons, permittivity and Born charges with their ground state (9 atoms, 4×4×4 k-mesh, 6×6×6 k-mesh for the density and further k-points of its own for the field's response): 74 s on 16 vCPUs (Intel Xeon).", "pydefect, finite-size charge corrections, 6 runs: 2 to 4 s each on 4 vCPUs (AMD EPYC), summing to 16 s.", "Its runs, timed or not, include those on the perfect crystal, and the semilocal search for the defect's structures."]}}